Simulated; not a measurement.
{"series": "on hydroxylated α-Al₂O₃(0001), with 15.3 bridging OH per nm²: AlEt₃ monomer loses one Et after another, the first as it arrives from the gas", "what_changes": "the number of ligands already lost", "about": "These values are gathered from the members' own records, and the series may have further members that aren't given here. A pair of members is compared in the methods that have both. The methods disagree on it if two put it in opposite orders, each by more than any stated margin, and it's otherwise too close to tell if one is within that margin. Signs are counted likewise. A percentage is null where the mean size is within the margin. Agreement between methods doesn't show that they're right.", "quantities": [{"quantity": "the barrier from the lowest earlier minimum on the surface to the saddle, in eV", "methods_and_checks": ["Plane-wave PAW DFT on slabs in the DFT code, with no zero-point terms. A learned potential proposed the structures, r²SCAN+rVV10 converged them, and any other method is a single point on those. This sort of step missed our check against measurements. Against 4 measured apparent activation energies, of silanes with silica's OH and of water with Al–CH₃, with zero-point terms added, r²SCAN+rVV10 was off by 0.27 eV on average (31% of their mean size), and too low in 2. On the same structures the error was 0.26 eV (30%) in HSE06-D3(BJ), 0.28 eV (33%) in rev-vdW-DF2, 0.48 eV (56%) in RPBE. Of 5 differences over 0.3 eV between those cases, r²SCAN+rVV10 had the right sign in 3, and was off by 0.45 eV (55%) on average. One reference was measured in supercritical CO₂, and one is our slope through two measured rates. No barrier of a metal precursor, or on a nitride, was checked. As a rough test of energies, one molecule's ligand exchanges in r²SCAN+rVV10 released this share of a whole cycle's measured heat, which includes the film's condensation: 72% for Al₂O₃. RPBE has no dispersion term, so can put a state that dispersion binds, as it does a large adsorbed molecule, far too high. The methods' agreement is therefore also counted without it."], "members": [{"member": "0", "note": "Its own record lists a doubt.", "r²SCAN+rVV10": 0.66, "HSE06-D3(BJ)": 0.71, "rev-vdW-DF2": 0.63, "RPBE": 0.76, "ωB97M-V": 0.79}, {"member": "1", "r²SCAN+rVV10": 0.72, "HSE06-D3(BJ)": 0.79, "rev-vdW-DF2": 0.69, "RPBE": 0.73, "ωB97M-V": 0.87}, {"member": "2", "r²SCAN+rVV10": 1.04, "HSE06-D3(BJ)": 1.09, "rev-vdW-DF2": 1.02, "RPBE": 1.11, "ωB97M-V": 1.21}], "agreement": {"margin": 0.03, "all methods but RPBE": {"on_each_member's_sign": {"agree": 3, "disagree": 0}, "on_each_pair's_order": {"agree": 3, "disagree": 0}}, "all methods": {"on_each_member's_sign": {"agree": 3, "disagree": 0}, "on_each_pair's_order": {"agree": 2, "disagree": 0, "too_close_to_tell": 1}}, "HSE06-D3(BJ) against r²SCAN+rVV10": {"on_each_member's_sign": {"agree": 3, "disagree": 0}, "on_each_pair's_order": {"agree": 3, "disagree": 0}, "mean_difference": 0.0567, "mean_absolute_difference_as_percent_of_the_mean_size": 7.0, "mean_absolute_difference_in_changes_between_members_as_percent_of_their_mean_size": 5.3}, "rev-vdW-DF2 against r²SCAN+rVV10": {"on_each_member's_sign": {"agree": 3, "disagree": 0}, "on_each_pair's_order": {"agree": 3, "disagree": 0}, "mean_difference": -0.0267, "mean_absolute_difference_as_percent_of_the_mean_size": 3.3, "mean_absolute_difference_in_changes_between_members_as_percent_of_their_mean_size": 2.6}, "ωB97M-V against r²SCAN+rVV10": {"on_each_member's_sign": {"agree": 3, "disagree": 0}, "on_each_pair's_order": {"agree": 3, "disagree": 0}, "mean_difference": 0.15, "mean_absolute_difference_as_percent_of_the_mean_size": 18.6, "mean_absolute_difference_in_changes_between_members_as_percent_of_their_mean_size": 10.5}, "RPBE against r²SCAN+rVV10": {"on_each_member's_sign": {"agree": 3, "disagree": 0}, "on_each_pair's_order": {"agree": 2, "disagree": 0, "too_close_to_tell": 1}, "mean_difference": 0.06, "mean_absolute_difference_as_percent_of_the_mean_size": 7.4, "mean_absolute_difference_in_changes_between_members_as_percent_of_their_mean_size": 23.7}}}, {"quantity": "the largest rise on the whole way from the reactants to the products, any desorption included, in eV", "methods_and_checks": ["Plane-wave PAW DFT on slabs in the DFT code, with no zero-point terms. A learned potential proposed the structures, r²SCAN+rVV10 converged them, and any other method is a single point on those. This sort of step missed our check against measurements. Against 4 measured apparent activation energies, of silanes with silica's OH and of water with Al–CH₃, with zero-point terms added, r²SCAN+rVV10 was off by 0.27 eV on average (31% of their mean size), and too low in 2. On the same structures the error was 0.26 eV (30%) in HSE06-D3(BJ), 0.28 eV (33%) in rev-vdW-DF2, 0.48 eV (56%) in RPBE. Of 5 differences over 0.3 eV between those cases, r²SCAN+rVV10 had the right sign in 3, and was off by 0.45 eV (55%) on average. One reference was measured in supercritical CO₂, and one is our slope through two measured rates. No barrier of a metal precursor, or on a nitride, was checked. As a rough test of energies, one molecule's ligand exchanges in r²SCAN+rVV10 released this share of a whole cycle's measured heat, which includes the film's condensation: 72% for Al₂O₃. RPBE has no dispersion term, so can put a state that dispersion binds, as it does a large adsorbed molecule, far too high. The methods' agreement is therefore also counted without it."], "members": [{"member": "0", "note": "Its own record lists a doubt.", "r²SCAN+rVV10": 0.66, "HSE06-D3(BJ)": 0.71, "rev-vdW-DF2": 0.63, "RPBE": 0.76, "ωB97M-V": 0.79}, {"member": "1", "r²SCAN+rVV10": 0.72, "HSE06-D3(BJ)": 0.79, "rev-vdW-DF2": 0.69, "RPBE": 0.73, "ωB97M-V": 0.87}, {"member": "2", "r²SCAN+rVV10": 1.04, "HSE06-D3(BJ)": 1.09, "rev-vdW-DF2": 1.02, "RPBE": 1.11, "ωB97M-V": 1.21}], "agreement": {"margin": 0.03, "all methods but RPBE": {"on_each_member's_sign": {"agree": 3, "disagree": 0}, "on_each_pair's_order": {"agree": 3, "disagree": 0}}, "all methods": {"on_each_member's_sign": {"agree": 3, "disagree": 0}, "on_each_pair's_order": {"agree": 2, "disagree": 0, "too_close_to_tell": 1}}, "HSE06-D3(BJ) against r²SCAN+rVV10": {"on_each_member's_sign": {"agree": 3, "disagree": 0}, "on_each_pair's_order": {"agree": 3, "disagree": 0}, "mean_difference": 0.0567, "mean_absolute_difference_as_percent_of_the_mean_size": 7.0, "mean_absolute_difference_in_changes_between_members_as_percent_of_their_mean_size": 5.3}, "rev-vdW-DF2 against r²SCAN+rVV10": {"on_each_member's_sign": {"agree": 3, "disagree": 0}, "on_each_pair's_order": {"agree": 3, "disagree": 0}, "mean_difference": -0.0267, "mean_absolute_difference_as_percent_of_the_mean_size": 3.3, "mean_absolute_difference_in_changes_between_members_as_percent_of_their_mean_size": 2.6}, "ωB97M-V against r²SCAN+rVV10": {"on_each_member's_sign": {"agree": 3, "disagree": 0}, "on_each_pair's_order": {"agree": 3, "disagree": 0}, "mean_difference": 0.15, "mean_absolute_difference_as_percent_of_the_mean_size": 18.6, "mean_absolute_difference_in_changes_between_members_as_percent_of_their_mean_size": 10.5}, "RPBE against r²SCAN+rVV10": {"on_each_member's_sign": {"agree": 3, "disagree": 0}, "on_each_pair's_order": {"agree": 2, "disagree": 0, "too_close_to_tell": 1}, "mean_difference": 0.06, "mean_absolute_difference_as_percent_of_the_mean_size": 7.4, "mean_absolute_difference_in_changes_between_members_as_percent_of_their_mean_size": 23.7}}}, {"quantity": "the reaction energy, in eV", "methods_and_checks": ["Plane-wave PAW DFT on slabs in the DFT code, with no zero-point terms. A learned potential proposed the structures, r²SCAN+rVV10 converged them, and any other method is a single point on those. This sort of step missed our check against measurements. Against 4 measured apparent activation energies, of silanes with silica's OH and of water with Al–CH₃, with zero-point terms added, r²SCAN+rVV10 was off by 0.27 eV on average (31% of their mean size), and too low in 2. On the same structures the error was 0.26 eV (30%) in HSE06-D3(BJ), 0.28 eV (33%) in rev-vdW-DF2, 0.48 eV (56%) in RPBE. Of 5 differences over 0.3 eV between those cases, r²SCAN+rVV10 had the right sign in 3, and was off by 0.45 eV (55%) on average. One reference was measured in supercritical CO₂, and one is our slope through two measured rates. No barrier of a metal precursor, or on a nitride, was checked. As a rough test of energies, one molecule's ligand exchanges in r²SCAN+rVV10 released this share of a whole cycle's measured heat, which includes the film's condensation: 72% for Al₂O₃. RPBE has no dispersion term, so can put a state that dispersion binds, as it does a large adsorbed molecule, far too high. The methods' agreement is therefore also counted without it."], "members": [{"member": "0", "note": "Its own record lists a doubt.", "r²SCAN+rVV10": -2.79, "HSE06-D3(BJ)": -2.88, "rev-vdW-DF2": -2.59, "RPBE": -1.68, "ωB97M-V": -2.78}, {"member": "1", "r²SCAN+rVV10": -1.68, "HSE06-D3(BJ)": -1.6, "rev-vdW-DF2": -1.63, "RPBE": -2.13, "ωB97M-V": -1.66}, {"member": "2", "r²SCAN+rVV10": -0.03, "HSE06-D3(BJ)": -0.06, "rev-vdW-DF2": -0.07, "RPBE": -0.52, "ωB97M-V": -0.01}], "agreement": {"margin": 0.03, "all methods but RPBE": {"on_each_member's_sign": {"agree": 2, "disagree": 0, "too_close_to_tell": 1}, "on_each_pair's_order": {"agree": 3, "disagree": 0}}, "all methods": {"on_each_member's_sign": {"agree": 2, "disagree": 0, "too_close_to_tell": 1}, "on_each_pair's_order": {"agree": 2, "disagree": 1}}, "HSE06-D3(BJ) against r²SCAN+rVV10": {"on_each_member's_sign": {"agree": 2, "disagree": 0, "too_close_to_tell": 1}, "on_each_pair's_order": {"agree": 3, "disagree": 0}, "mean_difference": -0.0133, "mean_absolute_difference_as_percent_of_the_mean_size": 4.4, "mean_absolute_difference_in_changes_between_members_as_percent_of_their_mean_size": 6.2}, "rev-vdW-DF2 against r²SCAN+rVV10": {"on_each_member's_sign": {"agree": 2, "disagree": 0, "too_close_to_tell": 1}, "on_each_pair's_order": {"agree": 3, "disagree": 0}, "mean_difference": 0.07, "mean_absolute_difference_as_percent_of_the_mean_size": 6.4, "mean_absolute_difference_in_changes_between_members_as_percent_of_their_mean_size": 8.7}, "ωB97M-V against r²SCAN+rVV10": {"on_each_member's_sign": {"agree": 2, "disagree": 0, "too_close_to_tell": 1}, "on_each_pair's_order": {"agree": 3, "disagree": 0}, "mean_difference": 0.0167, "mean_absolute_difference_as_percent_of_the_mean_size": 1.1, "mean_absolute_difference_in_changes_between_members_as_percent_of_their_mean_size": 0.4}, "RPBE against r²SCAN+rVV10": {"on_each_member's_sign": {"agree": 2, "disagree": 0, "too_close_to_tell": 1}, "on_each_pair's_order": {"agree": 2, "disagree": 1}, "mean_difference": 0.0567, "mean_absolute_difference_as_percent_of_the_mean_size": 45.6, "mean_absolute_difference_in_changes_between_members_as_percent_of_their_mean_size": 58.0}}}]}